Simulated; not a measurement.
{"formula": "SnGe3O8", "space_group": "Immm", "property": "electric field gradients and quadrupole couplings", "method": {"name": "r²SCAN", "program": "dft", "known_error": "In our tests on 74 crystals, 83 quadrupole couplings of various elements lay typically 10% from the measured ones, and within 25% four times in five, though small ones can be far off."}, "notes": ["The gradients are for atoms at rest. Vzz is the tensor's principal value of largest size. A coupling is the size of eQVzz/h, for the isotope's tabulated quadrupole moment Q (Stone, IAEA, INDC(NDS)-0833, 2021). A site's number counts its element's sites in the structure's order.", "Spin–orbit coupling is left out, which can move the gradients at and beside Sn. In our tests it moved some heavy elements' by next to nothing, and Bi's in Bi₂Se₃ by over half.", "The remaining notes are on the crystal's structure and ground state.", "The gap of an oxide of Zn, Cd, In or tetravalent Sn in r²SCAN is often half the real one."], "values": {"sites": {"Sn": {"Vzz_1e21_V_per_m2": 5.95, "asymmetry": 0.75}, "Ge1": {"Vzz_1e21_V_per_m2": 7.17, "asymmetry": 0.15, "isotope": "73Ge", "quadrupole_coupling_size_MHz": 34.0, "highest_NQR_line_MHz": 5.66}, "Ge2": {"Vzz_1e21_V_per_m2": -3.19, "asymmetry": 0.26, "isotope": "73Ge", "quadrupole_coupling_size_MHz": 15.1, "highest_NQR_line_MHz": 2.51}, "O1": {"Vzz_1e21_V_per_m2": -12.6, "asymmetry": 0.17, "Vzz_axis": "along b", "isotope": "17O", "quadrupole_coupling_size_MHz": 7.79, "highest_NQR_line_MHz": 2.32}, "O2": {"Vzz_1e21_V_per_m2": -13.1, "asymmetry": 0.04, "Vzz_axis": "along b", "isotope": "17O", "quadrupole_coupling_size_MHz": 8.11, "highest_NQR_line_MHz": 2.43}, "O3": {"Vzz_1e21_V_per_m2": -11.8, "asymmetry": 0.53, "Vzz_axis": "along c", "isotope": "17O", "quadrupole_coupling_size_MHz": 7.32, "highest_NQR_line_MHz": 2.09}}}, "structure": {"cell": {"a": 5.914, "b": 6.322, "c": 6.424}, "sites": [["Sn", "2a", 0, 0, 0], ["Ge", "2b", 0, 0.5, 0.5], ["Ge", "4f", 0.2527, 0.5, 0], ["O", "4i", 0, 0, 0.3144], ["O", "4j", 0.5, 0, 0.3107], ["O", "8n", 0.2667, 0.1998, 0]], "relaxed_in": "r²SCAN", "starting_structure": "an ordered model of a disordered alloy, made by putting other elements into a structure from the Materials Project or the Crystallography Open Database and relaxing it with the learned potential PET-OMat"}, "ground_state": {"method": "r²SCAN", "program": "dft", "energy_above_hull_meV_per_atom": 42, "magnetic_order": "none"}, "notes_on_the_results": {"notes": ["By Löwdin's projections, O1's p orbital along the axis of Vzz holds 1.89 electrons, and the two across it 1.59 each on average; O2's p orbital along the axis of Vzz holds 1.89 electrons, and the two across it 1.57 each on average; O3's p orbital along the axis of Vzz holds 1.88 electrons, and the two across it 1.59 each on average. These counts move charge from anions to cations, so they compare only between sites with like neighbours, and to about 0.03 electron. In our tests such counts followed large changes of a gradient, but not always those of about 10%."]}, "run_times": {"this_property": ["r²SCAN single point with electric field gradients (12 atoms, 7×7×7 k-mesh): 6 s on 4 vCPUs (AMD EPYC).", "r²SCAN single point (12 atoms, 7×7×7 k-mesh): 9 s on 4 vCPUs (AMD EPYC).", "Together these used 60 vCPU-seconds."]}}